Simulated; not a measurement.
{"formula": "Ca7CuPt2O12", "space_group": "C2", "property": "band gap and magnetic moments under pressure", "method": {"name": "r²SCAN, from cells of slightly less and more volume with the shape and atoms relaxed, at 0 K", "program": "dft", "known_error": "In our tests of r²SCAN on nine mostly stiff crystals without moments, the gap's dE/d ln V was on average 1.0 eV from the measured one and its dE/dP 7 meV per GPa, though a soft crystal's error per GPa can be many times that, and those tests say nothing of a magnet's slopes."}, "notes": ["The slopes leave out spin–orbit coupling, which can change them.", "The remaining notes are on the crystal's structure and ground state.", "r²SCAN binds monovalent Cu in oxides too weakly against divalent Cu and the metal, by about 0.1 eV for each Cu atom in our test against measurement. So it makes Cu₂O unstable against CuO and Cu, though the real one is stable.", "r²SCAN can choose the wrong magnetic order, or give one to a crystal that really has none."], "caution": "Some of these results are doubtful; see the notes after them.", "structure": {"cell": {"a": 9.145, "b": 9.311, "c": 6.487, "beta": 91.1}, "sites": [["Ca", "2a", 0, 0, 0], ["Ca", "2a", 0, 0.3582, 0], ["Ca", "2b", 0, 0.2104, 0.5], ["Ca", "4c", 0.1808, 0.6836, 0.1341], ["Ca", "4c", 0.1867, 0.5415, 0.6322], ["Cu", "2b", 0, 0.8036, 0.5], ["Pt", "4c", 0.246, 0.8693, 0.75], ["O", "4c", 0.0641, 0.4741, 0.3034], ["O", "4c", 0.0557, 0.7645, 0.793], ["O", "4c", 0.1359, 0.0518, 0.6868], ["O", "4c", 0.1372, 0.1878, 0.1822], ["O", "4c", 0.2131, 0.8038, 0.456], ["O", "4c", 0.2375, 0.4274, 0.9505]], "relaxed_in": "r²SCAN", "starting_structure": "a measured one from the Crystallography Open Database"}, "values": {"gap_slope_with_pressure_meV_per_GPa": -3.4, "gap_slope_with_log_volume_eV": 0.39, "least_direct_gap_slope_with_log_volume_eV": 0.02, "log_moment_slope_with_log_volume": 0.11, "hydrostatic_bulk_modulus_GPa": 116}, "ground_state": {"method": "r²SCAN", "program": "dft", "energy_above_hull_meV_per_atom": 15, "band_gap_eV": 1.29, "band_gap_with_spin_orbit_eV": 1.22, "magnetic_order": "ferromagnetic", "kind_of_order_is_decided_in_this_method": false}, "notes_on_the_results": {"notes": ["With 2% less and more volume (steps of 0.02 in ln V), and the shape and atoms relaxed, in the same magnetic order, the pressure changes by +2.44 and −2.20 GPa, which is a bulk modulus of 116 GPa. Each 1% of volume changes a by 0.33%, b by 0.37% and c by 0.31%, and the angles too.", "The r²SCAN gap changes by −8 meV when squeezed and by +8 meV when stretched, so dE/d ln V is 0.39 eV and dE/dP is −3.4 meV per GPa.", "The least direct gap changes by −1 meV when squeezed and by 0 meV when stretched, so its dE/d ln V is 0.02 eV and its dE/dP is −0.1 meV per GPa.", "The integral of the spin density's size, which is 0.05 μB per atom, changes by −0.23% when squeezed and by +0.23% when stretched, so d ln m/d ln V is 0.11. The net moment doesn't change.", "A slope of under 1 eV in the volume is within the method's error, so even its sign is unsure.", "The remaining notes are on the crystal's structure and ground state.", "The magnetic order is undecided, since the lowest states are too close to rank with confidence.", "The gap depends on the order: in r²SCAN and on the same k-points, another state, with opposed spins and no net moment, has a gap that is 0.10 eV wider.", "Without a U, the gap in r²SCAN of a compound with moments on an open d shell can be several times too narrow."]}, "run_times": {"this_property": ["r²SCAN relaxation in a fixed cell, 7 runs (22 atoms, 128 k-points, spin-polarised): from 46 s (3 steps) to 74 s (4 steps) on 16 vCPUs (AMD EPYC), summing to 7.1 min.", "r²SCAN single point with band energies, 3 runs (22 atoms, 128 k-points, spin-polarised): from 38 s (bands at 44 k-points) to 49 s (bands at 60 k-points) on 16 vCPUs (AMD EPYC), summing to 2.1 min.", "Together these used 2.5 vCPU-hours."]}}